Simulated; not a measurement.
{"formula": "ScVGe", "space_group": "I4/mmm", "property": "plasma frequency and Fermi velocity", "method": {"name": "r²SCAN", "program": "The DFT code and BoltzTraP2 26.3.1", "known_error": "In our tests on 28 metals, its plasma frequencies missed the measured ones by 13% in the median and were mostly too high, most of all in the magnets Fe and FeSn, at 1.7 and 2.6 times the measured."}, "notes": ["BoltzTraP2 interpolated the bands from 110 irreducible k-points. The sums over the Fermi surface are at 300 K, without spin–orbit coupling. The plasma frequency is Drude's, unscreened. All electrons are taken to have one mean free path λ, which isn't calculated. Correlations that make electrons heavier are left out.", "These are the figures of the magnetic order that is given, and can change much with that order.", "The remaining notes are on the crystal's structure and ground state.", "r²SCAN can give a metal moments that are too large, or that the real one lacks, and can choose the wrong order.", "r²SCAN's large moments on V made several metals' volumes over 5% too large in our tests."], "values": {"plasma_frequency_eV": 2.05, "rms_fermi_velocity_1e5_m_per_s": 2.58, "resistivity_times_mean_free_path_1e-16_ohm_m2": 33.0, "lowest_plasma_frequency_eV": 1.36, "highest_plasma_frequency_eV": 2.32, "resistivity_times_mean_free_path_along_best_axis_1e-16_ohm_m2": 26.5, "resistivity_times_mean_free_path_along_worst_axis_1e-16_ohm_m2": 64.6}, "structure": {"cell": {"a": 3.858, "c": 14.304}, "sites": [["Sc", "4e", 0, 0, 0.1692], ["V", "4c", 0, 0.5, 0], ["Ge", "4e", 0, 0, 0.3696]], "relaxed_in": "r²SCAN", "starting_structure": "a calculated one, made by putting other elements into a structure from the Materials Project or the Crystallography Open Database and relaxing it with the learned potential PET-OMat"}, "ground_state": {"method": "r²SCAN", "program": "dft", "energy_above_hull_meV_per_atom": 0, "magnetic_order": "antiferromagnetic"}, "notes_on_the_results": {"notes": ["The plasma frequency is 2.32 eV in the ab plane and 1.36 along c, with a root mean square of 2.05. On their own k-mesh, these sums have 0.43 states per eV and atom at the Fermi level.", "The resistivity times λ is 26.5 × 10⁻¹⁶ Ω m² in the ab plane and 64.6 along c, with a harmonic mean of 33.0."]}, "run_times": {"this_property": ["r²SCAN single point with band energies, 3 runs (12 atoms, 400 k-points, spin-polarised): from 22 s (bands at 56 k-points) to 44 s (bands at 320 k-points) on 16 vCPUs (AMD EPYC), summing to 88 s.", "BoltzTraP2, band interpolation and Boltzmann transport, 2 runs (12 atoms, 20 bands): 6 s (56 irreducible k-points) and 6 s (110 irreducible k-points) on 4 vCPUs (AMD EPYC).", "Together these used 24 vCPU-minutes."]}}